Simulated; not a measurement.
{"formula": "Co6InAs4", "space_group": "P-6m2", "property": "orbital make-up of the electronic states", "method": {"name": "r²SCAN, with Löwdin's projections of the states", "program": "our DFT code", "known_error": "In our tests on 61 crystals, our DFT code and VASP agreed within 0.05 eV on a centre and 1 point on a share nine times in ten, but another choice of orbitals often changes a share by 10 to 60% of itself, and typically moves a centre by 0.1 eV, or by 0.3 for an early metal's d and 0.7 for a metal's p."}, "notes": ["Our DFT code projects the states on free atoms' orbitals, made orthogonal by Löwdin's method, and our own script averages over energy, so counts and shares are approximate.", "A shell's centre is the mean energy of the middle 80% of its filled states, over all its element's atoms, and its marks are the means around their 10% and 90% points. Its count includes its share of the bonds, so a formally empty shell has one too.", "Energies are from the Fermi level, and states are counted down to −12 eV, or −17 for In 5s, In 5p, As 4s and As 4p. A shell may have gaps between its marks, so its centre is a mean and needn't be a level. Weight in a distant band can pull a mark far out, and the centre too.", "Densities of states are of both spins, and are converged to about 5%, except beside narrow peaks and in dips. Those at the Fermi level are averaged over about 0.1 eV, so beside a steep edge they take in its tail.", "The rest of the states lies in shells that aren't named, such as most elements' outer s, or in no orbital, as between the atoms. Most metals' empty p shells aren't projected on, so their neighbours' counts and shares take in part of that weight.", "These states are calculated without spin–orbit coupling, which would split In 5p.", "The remaining notes are on the crystal's structure and ground state.", "r²SCAN puts the magnetic metals Cr, Fe and Co too low in energy beside many of their compounds, so one that has been made can seem unstable, most of all where that element is among its competing phases.", "r²SCAN can give a metal moments that are too large, or that the real one lacks, and can choose the wrong order."], "caution": "The crystal's structure or ground state is in some doubt; see the notes after the results.", "values": {"filled_shells": {"Co 3d": {"electrons_per_atom": 8.0, "centre_eV": -1.97, "lower_mark_eV": -4.2, "upper_mark_eV": -0.7}, "In 5s": {"electrons_per_atom": 1.2, "centre_eV": -5.72, "lower_mark_eV": -10.9, "upper_mark_eV": -1.4}, "In 5p": {"electrons_per_atom": 1.9, "centre_eV": null, "lower_mark_eV": null, "upper_mark_eV": -1.4}, "As 4s": {"electrons_per_atom": 1.6, "centre_eV": -12.39, "lower_mark_eV": -14.1, "upper_mark_eV": -6.9}, "As 4p": {"electrons_per_atom": 3.7, "centre_eV": -5.1, "lower_mark_eV": -7.5, "upper_mark_eV": -2.1}}, "states_at_the_fermi_level_per_eV_per_atom": 0.52, "mean_states_per_eV_per_atom_in_ranges_from_the_fermi_level": {"−1.5 to 0 eV": 1.28, "−0.3 to 0 eV": 0.53, "0 to 0.3 eV": 0.45, "0 to 1.5 eV": 0.61}, "shares_at_the_fermi_level_percent": {"Co 3d": 76, "As 4p": 14, "As 4s": 2, "In 5s": 2, "In 5p": 2, "the rest": 4}, "states_at_the_fermi_level_per_eV_per_atom_of_its_element": {"Co 3d": 0.73, "In 5s": 0.13, "In 5p": 0.11, "As 4s": 0.033, "As 4p": 0.2}}, "structure": {"cell": {"a": 6.93, "c": 3.491}, "sites": [["Co", "3j", 0.5342, 0.4658, 0], ["Co", "3k", 0.1969, 0.8031, 0.5], ["In", "1a", 0, 0, 0], ["As", "1c", "1/3", "2/3", 0], ["As", "3k", 0.8113, 0.1887, 0.5]], "relaxed_in": "r²SCAN", "starting_structure": "a calculated one from the Alexandria database"}, "ground_state": {"method": "r²SCAN", "program": "our DFT code", "energy_above_hull_meV_per_atom": 170, "magnetic_order": "antiferromagnetic"}, "notes_on_the_results": {"notes": ["Part of In 5p lies far down, among the s bands, which pull its lower mark down to −13.1 eV, and can pull its centre too, which comes out at −5.83 eV, so neither is given as a value.", "Within 1.5 eV of the Fermi level the density of states, per eV and atom and averaged over about 0.1 eV, is highest (2.30) at −1.10 eV. It stays above half of that from −2.18 to −0.78 eV, which reaches beyond those 1.5 eV. Within 1.5 eV of the Fermi level it is lowest (0.38) at +0.15 eV.", "The remaining notes are on the crystal's structure and ground state.", "A non-collinear magnetic order, of which none was calculated, is likely to be lower.", "In its magnetic order, a distortion shifts atoms by up to 0.01 Å, which is averaged out in the structure that is given."]}, "run_times": {"this_property": ["Our DFT code, r²SCAN single point with density of states (22 atoms, 6×6×6 k-mesh, 11×11×11 k-mesh for the density of states, spin-polarised): 7.2 min on 16 vCPUs (AMD EPYC)."]}}